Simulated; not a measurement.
{"film": "amorphous SrTiO₃", "guest": "Sr", "charge": "+2", "method": "Plane-wave PAW DFT in our DFT code, at Γ, in fixed periodic cells with one added atom of the guest. Many starts were proposed by a learned potential, and r²SCAN found every structure here, with a cutoff of 330 eV, coarse grids and a held total spin. Energies are single points at those structures, with a free spin and the program's search for lower electronic states, in r²SCAN, r²SCAN+rVV10 and PBEsol at 570 eV, and in HSE06 and DD-PBE0 at 510 eV. (The cutoffs are smooth, and the program's warnings quote their upper ends, 10% higher.) Another method may prefer another site, spin or path than r²SCAN's. DD-PBE0 is PBE0 with 1/ε∞ of exact exchange, here 0.26. A full shell with a wide gap was tested for a magnetic state only in r²SCAN. There is no spin–orbit coupling, and no thermal or zero-point term. A cell's highest filled and lowest empty Kohn–Sham levels are given where they lie at the guest, shifted for its images, which can put them outside the gap.", "cells": "The film is modelled by 6 periodic cells, with no surface, which were chosen from 8 for a low energy and a wide gap. First the learned potential PET-MAD-S 1.6 quenched them from the melt at a median rate of about 60 K/ps, with springs to keep hot anions from pairing. r²SCAN, in an earlier build of our DFT code, then aged each by keeping whichever of over 100 local disturbances lowered it, and r²SCAN+rVV10 relaxed it to zero stress. This record uses 2 of them.", "check_against_measurements": "This film and charge haven't been checked. In the method's main check, which it missed, singly charged ions' barriers in SiO₂ and As₂Se₃ were about a quarter too low. Six looser comparisons were from 56% too low to 31% too high, and four disputed or doubtful measurements were missed by factors of 2 to 9.", "known_errors": "Cells' barriers scatter by a median 21% of their mean. A missed chain leaves a barrier too high, and a missed site too low. Searched twice as hard from another seed, 11 barriers under 2.8 eV moved by a mean of 7% (37% at worst). Higher ones are usually too high: 11 moved by a mean of 12% (39% at worst), mostly downwards. The RPA, at r²SCAN's structures, differed from 113 full shells' barriers by a mean of 4%, and VASP's r²SCAN from 14 barriers by 1%. In cells four times as large, 9 barriers at charge +1 moved by a mean of 1.4%, and 3 other saddles weren't found again. Real films have rarer and deeper traps, and other defects, than a few small cells do.", "film_alone": {"atoms_in_a_cell": {"O": 63, "Sr": 21, "Ti": 21}, "density_g_per_cm3": 4.22, "r²SCAN_permittivity_at_Γ_as_a_median_of_three_cells": {"static": 15.32, "optical": 3.8}, "gap_at_Γ_eV": {"r²SCAN": 3.57, "r²SCAN+rVV10": 3.56, "PBEsol": 3.17, "HSE06": 4.8, "DD-PBE0": 5.67}}, "definitions": "A cell's barrier is the highest top on the lowest chain of hops found that takes the guest from its lowest site to a site at least 10 Å away, and counts from the lowest site. The search, in r²SCAN, pulled the guest from the low sites in many directions, ran elastic bands between some of them, converged the saddles that mattered, and relaxed to both sides of each. The other methods were run only at the first site and r²SCAN's one or two highest tops, so they can miss their own highest. It's that atom's own barrier, with no field and no other defect. The charge is the whole cell's, and the barrier has no correction for its images. The film's strain energy is that of its atoms as they stand, with the guest taken away, over the untouched film. Its lasting change compares the last site with the first, each emptied and relaxed. Two of the film's atoms count as bonded up to 0.33 Å over their covalent radii's sum, unless both are Si, Ge, B or P and they share two or more N, O or C neighbours. A bond is listed as broken or made only if their distance also changes by over 0.5 Å, and a metal's contacts with metals, Si or Ge aren't listed.", "this_charge's_mean_energy_over_the_stablest_at_mid-gap_eV": {"r²SCAN": 0.0, "HSE06": 0.0}, "mean_barrier_eV": {"r²SCAN": 2.73, "r²SCAN+rVV10": 2.74, "PBEsol": 2.39, "HSE06": 2.63, "DD-PBE0": 2.64}, "methods_spread_percent_of_r²SCAN's": 13, "methods_agree_on_the_cells'_order": true, "rates": {"about": "log₁₀ of the rate a second of such a move, from each method's mean barrier, with an assumed prefactor of 10¹³ a second, no field, and the film and the charge unchanged. An error of 0.2 eV is 1.5 powers of ten at 400 °C.", "100 °C": {"r²SCAN": -23.9, "r²SCAN+rVV10": -24.0, "PBEsol": -19.3, "HSE06": -22.5, "DD-PBE0": -22.7, "r²SCAN's_slowest_and_fastest_cells": [-28.1, -19.5]}, "400 °C": {"r²SCAN": -7.4, "r²SCAN+rVV10": -7.5, "PBEsol": -4.9, "HSE06": -6.7, "DD-PBE0": -6.8, "r²SCAN's_slowest_and_fastest_cells": [-9.8, -5.0]}}, "by_cell": {"cell 1": {"search": "7 paths that a learned potential proposed, 135 pulls and 9 bands met 108 sites and 36 converged saddles, in 9,459 force calls, of which the last 4,848 gained little or nothing.", "barrier_eV": {"r²SCAN": 3.04, "r²SCAN+rVV10": 3.05, "PBEsol": 2.69, "HSE06": 2.93, "DD-PBE0": 2.94}, "r²SCAN": {"lowest_site": {"film's_bonds_changed": {"broken": {"Sr–O": 11, "Ti–O": 2}, "made": {"Sr–O": 10, "Ti–O": 2}}, "neighbours_Å": "O 2.50, O 2.51, O 2.52, O 2.54, O 2.62, O 2.62, O 2.68", "guest's_Bader_charge_e": 1.64, "cell's_moment_μB": 0, "film's_strain_energy_eV": 3.15, "atoms_within_3.6_Å_of_the_guest_xyz": "O 2.10 0.20 1.35; O -1.40 -1.30 1.62; O -0.38 -1.46 -2.02; O -2.15 0.78 -1.10; O 1.19 0.70 -2.23; O -1.23 1.69 1.58; O 1.97 -1.58 -0.90; Ti 1.29 -0.97 -2.83; Ti 3.21 -0.72 0.07; Sr -0.62 2.22 -2.61; Sr -3.33 0.09 1.25; O -0.31 -3.58 -0.15"}, "highest_top": {"distance_from_the_lowest_site_Å": 1.7, "film's_bonds_changed_since_then": {"broken": {"Sr–O": 12, "Ti–O": 2}, "made": {"Sr–O": 10, "Ti–O": 4}}, "neighbours_Å": "O 2.37, O 2.40, O 2.43, O 2.48, O 2.83, O 3.16, Sr 3.25", "guest's_Bader_charge_e": 1.59, "cell's_moment_μB": 0, "film's_strain_energy_eV": 4.61, "atoms_within_3.6_Å_of_the_guest_xyz": "O -1.93 -0.33 1.33; O 1.52 1.86 -0.06; O -1.01 1.96 -1.02; O 1.19 -1.04 -1.91; O 2.34 -1.24 1.01; O -2.53 -0.87 -1.69; Sr 2.08 0.95 2.28; Sr -0.87 0.12 -3.13; Ti 0.18 3.29 -0.48; Ti 2.69 -1.90 -0.65; O -0.22 1.18 3.16; Sr -2.50 -2.33 0.11; Ti -1.81 0.22 3.02"}, "hops": [{"top_eV": 3.04, "neighbours_at_the_top_Å": "O 2.37, O 2.40, O 2.43, O 2.48, O 2.83, O 3.16, Sr 3.25", "next_site_eV": 0.38, "neighbours_there_Å": "O 2.36, O 2.39, O 2.50, O 2.58, O 2.63, O 2.81, O 2.81", "guest_moves_Å": 3.4, "film's_largest_move_Å": 3.6, "lesser_sites_passed": 5}, {"top_eV": 2.55, "neighbours_at_the_top_Å": "O 2.29, O 2.30, O 2.50, O 2.53, O 2.60, O 2.70, O 3.07", "next_site_eV": 1.75, "neighbours_there_Å": "O 2.41, O 2.52, O 2.53, O 2.54, O 2.58", "guest_moves_Å": 5.4, "film's_largest_move_Å": 3.3, "lesser_sites_passed": 7}, {"top_eV": 2.78, "neighbours_at_the_top_Å": "O 2.39, O 2.49, O 2.52, O 2.64, O 2.77, O 2.77", "next_site_eV": 0.43, "neighbours_there_Å": "O 2.40, O 2.54, O 2.56, O 2.60, O 2.62", "guest_moves_Å": 1.3, "film's_largest_move_Å": 1.5}, {"top_eV": 1.6, "neighbours_at_the_top_Å": "O 2.30, O 2.36, O 2.54, O 2.55, O 3.12", "next_site_eV": 0.16, "neighbours_there_Å": "O 2.40, O 2.47, O 2.56, O 2.65, O 2.69, O 2.78, Sr 3.32", "guest_moves_Å": 5.1, "film's_largest_move_Å": 1.6, "lesser_sites_passed": 5}, {"top_eV": 1.6, "neighbours_at_the_top_Å": "O 2.46, O 2.48, O 2.49, O 2.49, O 2.54", "next_site_eV": 0.24, "neighbours_there_Å": "O 2.40, O 2.40, O 2.45, O 2.49, O 2.84", "guest_moves_Å": 4.1, "film's_largest_move_Å": 2.8, "lesser_sites_passed": 6}, {"top_eV": 1.94, "neighbours_at_the_top_Å": "O 2.35, O 2.44, O 2.47, O 2.48, O 3.16", "next_site_eV": 1.8, "neighbours_there_Å": "O 2.37, O 2.41, O 2.56, O 2.57, O 2.72, O 3.20", "guest_moves_Å": 1.6, "film's_largest_move_Å": 2.3}], "film's_bonds_changed_at_the_end": {"broken": {"Sr–O": 24, "Ti–O": 3}, "made": {"Sr–O": 22, "Ti–O": 4}}, "lasting_change_in_the_film_eV": -0.45}}, "cell 2": {"search": "4 paths that a learned potential proposed, 163 pulls and 7 bands met 77 sites and 19 converged saddles, in 6,930 force calls, of which the last 3,568 gained little or nothing.", "barrier_eV": {"r²SCAN": 2.41, "r²SCAN+rVV10": 2.42, "PBEsol": 2.1, "HSE06": 2.34, "DD-PBE0": 2.34}, "r²SCAN": {"lowest_site": {"film's_bonds_changed": {"broken": {"Ti–O": 1}, "made": {"Sr–O": 2}}, "neighbours_Å": "O 2.42, O 2.44, O 2.56, O 2.65, O 2.72, O 2.73, O 2.91, O 2.91, Sr 3.29", "guest's_Bader_charge_e": 1.6, "cell's_moment_μB": 0, "film's_strain_energy_eV": 2.34, "atoms_within_3.6_Å_of_the_guest_xyz": "O -0.03 -0.60 2.34; O 2.37 -0.55 0.07; O -1.81 -1.29 -1.27; O -1.47 1.75 1.34; O -1.77 1.61 -1.29; O 0.78 -2.57 -0.48; O 1.26 0.31 -2.60; O 2.04 1.98 -0.63; Ti 2.68 0.38 -1.45; Sr -3.21 -0.17 0.69; Ti -0.93 1.01 3.05; Sr 0.12 -1.81 -2.89; Ti -1.84 2.97 -0.11; Sr 0.19 2.49 -2.56; Ti 2.61 -2.44 -0.29"}, "highest_top": {"distance_from_the_lowest_site_Å": 5.7, "film's_bonds_changed_since_then": {"broken": {"Sr–O": 5}, "made": {"Sr–O": 6}}, "neighbours_Å": "O 2.26, O 2.40, O 2.43, O 2.53, O 2.65, Sr 2.92, O 3.01, Sr 3.21", "guest's_Bader_charge_e": 1.58, "cell's_moment_μB": 0, "film's_strain_energy_eV": 3.38, "atoms_within_3.6_Å_of_the_guest_xyz": "O 0.34 1.65 -1.51; O -1.53 -1.85 -0.03; O 1.37 -1.97 -0.36; O 0.07 -1.12 2.26; O -1.24 2.23 0.71; Sr -2.05 0.16 2.07; O -0.78 -0.47 -2.87; Ti -0.09 -3.03 0.14; Ti -1.08 2.83 -1.04; Sr 2.83 -0.08 -1.52; O 2.71 1.92 -0.22; Ti -0.23 1.14 -3.23; O -3.38 0.94 -0.23"}, "hops": [{"top_eV": 2.1, "neighbours_at_the_top_Å": "O 2.32, O 2.34, O 2.34, O 2.63, O 2.64, Sr 2.96, Sr 3.07, O 3.17", "next_site_eV": 1.95, "neighbours_there_Å": "O 2.31, O 2.42, O 2.52, O 2.59, O 2.65, O 2.79, Sr 3.03, O 3.05, Sr 3.15, Sr 3.19", "guest_moves_Å": 4.9, "film's_largest_move_Å": 0.9, "lesser_sites_passed": 2}, {"top_eV": 2.41, "neighbours_at_the_top_Å": "O 2.26, O 2.40, O 2.43, O 2.53, O 2.65, Sr 2.92, O 3.01, Sr 3.21", "next_site_eV": 1.28, "neighbours_there_Å": "O 2.39, O 2.47, O 2.48, O 2.56, O 2.62, O 2.62, O 2.75", "guest_moves_Å": 2.3, "film's_largest_move_Å": 1.5}, {"top_eV": 2.12, "neighbours_at_the_top_Å": "O 2.29, O 2.33, O 2.50, O 2.54, O 2.74, O 2.74, Sr 3.15, Sr 3.27", "next_site_eV": 0.64, "neighbours_there_Å": "O 2.32, O 2.36, O 2.37, O 2.38, O 2.59, O 2.83", "guest_moves_Å": 2.9, "film's_largest_move_Å": 1.6, "lesser_sites_passed": 1}, {"top_eV": 1.99, "neighbours_at_the_top_Å": "O 2.27, O 2.35, O 2.52, O 2.58, O 2.61, O 3.09, Sr 3.15", "next_site_eV": 1.96, "neighbours_there_Å": "O 2.34, O 2.42, O 2.50, O 2.56, O 2.66, O 2.91, Sr 3.07, O 3.12", "guest_moves_Å": 2.2, "film's_largest_move_Å": 1.0}], "film's_bonds_changed_at_the_end": {"broken": {"Sr–O": 7}, "made": {"Sr–O": 3, "Ti–O": 1}}, "lasting_change_in_the_film_eV": 0.0}}}, "run_times": ["further relaxations at one charge, in r²SCAN at the searches' cutoff, in our DFT code, 2 runs (106 atoms): 73 to 75 s each on one H100.", "a stretch of the search for hops, in r²SCAN at the searches' cutoff, in our DFT code, 4 runs (106 atoms): 299 to 444 s each on one H100.", "searches for saddles and their ends with a learned potential, and not DFT, 4 runs (106 atoms): 614 to 621 s each on one shared H100.", "saddles from proposed paths, in r²SCAN at the searches' cutoff, in our DFT code, 2 runs (106 atoms): 47 to 137 s each on one H100.", "single points in r²SCAN, with the search for lower states, in our DFT code, 7 runs (105 to 106 atoms): 171 to 598 s each on 8 vCPUs (AMD EPYC 9755).", "single points in r²SCAN, then r²SCAN+rVV10, then PBEsol, with the search for lower states, in our DFT code, 4 runs (106 atoms): 128 to 270 s each on 8 vCPUs (AMD EPYC 9755).", "single points in HSE06, then DD-PBE0, with the search for lower states, in our DFT code, 4 runs (106 atoms): 15 to 18 s each on one H100.", "relaxations of the film with the guest taken out, in r²SCAN at the searches' cutoff, in our DFT code, 2 runs (105 atoms): 355 to 781 s each on 4 vCPUs (AMD EPYC 9755)."]}